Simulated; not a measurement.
{"fragment": "Cl", "formula": "Cl", "covered_by": "PF3*, 5 in the cell, or 3.7 a nm²", "face": "Mo₃Si(110)", "about": "Part of a network of reactions for the thermal atomic layer deposition of Mo3Si on itself. The slab was cut from the crystal at rev-vdW-DF2's lattice (a = 4.891 Å), and is 6.7 Å thick, with its lowest 44% of atoms held and Si outermost. In rev-vdW-DF2 it had the lowest surface energy of 15 endings of 5 low-index faces that aren't polar, each in its smallest cell, at chemical potentials midway between those of the film's equilibria with its two neighbouring solids. In rev-vdW-DF2's tests of this slab with Cl, CO and an adatom, a finer k-mesh than the energies' moved an energy of adsorption by up to 0.008 eV (0.5%), a wider cell (where the site was the same) by 0.005 eV (0.3%), and more held layers by 0.05 eV (3.1%), where the percentages are of those energies' mean size.", "method": "Plane-wave PAW DFT in our DFT code. rev-vdW-DF2 made the structures and vibrations, from starts that learned potentials proposed, and r²SCAN+rVV10, optB88-vdW and RPBE are single points on those structures. optB88-vdW is close kin to rev-vdW-DF2, so their agreement shows little. RPBE has no dispersion, so it binds large fragments too weakly, to the slab and to each other. A star marks what is adsorbed. Energies are electronic, with no zero-point energy unless they say so. PET-MAD ran with D3 dispersion. The slab is Mo48Si24, with its lowest 32 atoms held, in a cell of 1.35 nm² by 22.5 Å, with a dipole correction. Its k-mesh is 2×2 shifted for structures and 3×3 shifted for energies, which are extrapolated from a Gaussian smearing of 0.2 eV. Each energy had a search for lower electronic states. rev-vdW-DF2's also tested for a magnet, and the other methods have spin only where it found one. In a bond or a structure the slab's atoms are marked (s) and the layer's (l), and z is from the slab's highest atom under the layer alone. Atoms count as bonded within 1.22 times the sum of their covalent radii plus 0.1 Å, and hollows of different stacking aren't told apart. Wavenumbers are with the slab held still, so by the reduced mass the stretch of a bond to one of its atoms is too low, by up to about half where that atom is much the lighter. The layer is held still too, so the stretch of a heavy atom's bond to one of its light atoms can be several times too low. The layer's copies are spectators, and whatever the equation names is added to them. Every structure has that same count, which stay whole on the slab but are arranged anew, and its energy is taken against the layer alone, as its own search arranged it, which needn't be the lowest way. What is added can squeeze the spectators into the rest of a small cell, which can cost more than on a wide face at this coverage. Only a metal atom that is added, bare or in a complex, may bond to spectators, and not if one of its ligands is their like. Any other bond to one counts as another species, and so as another step. Whether such a layer would form, or last at a process's temperature, isn't tested here.", "the_layer_alone_in_rev-vdW-DF2": {"copies_by_their_bonds": {"P to 1 Mo": 5}}, "known_errors": ["Against 9 binding energies of H, O and small molecules on Ru, Rh and Ir, derived from measurements, the mean absolute error was 0.33 eV (29% of the mean size) in rev-vdW-DF2, 0.49 (43%) in r²SCAN+rVV10, 0.33 (29%) in optB88-vdW and 0.29 (25%) in RPBE. In rev-vdW-DF2, all of them were too strong. RPBE's error is mostly that of NH₃ and two alkanes, which it binds too weakly or not at all. In rev-vdW-DF2, 7 differences between them of over 0.2 eV (0.61 on average) were 25% off, and 100% had the right sign. So rev-vdW-DF2 missed our pass mark (0.2 eV and 25%, with differences under 50% off and 85% right in sign). Trends between faces are barely tested. No measured case had a halogen, a precursor or a large ligand, or was on Mo or a compound.", "That check is of clean faces. Among spectators only two values were checked, water's binding among O on Ru and CO's barrier to burning among O on Rh (with 0.44 of a layer, against the measured 0.5), and the mean absolute error was 0.18 eV (20% of the mean size) in rev-vdW-DF2, 0.33 (37%) in r²SCAN+rVV10, 0.18 (21%) in optB88-vdW and 0.27 (30%) in RPBE. These are too few for a pass.", "A lower arrangement may exist. A fragment that is no step's reactant has seldom had such a start.", "Of 161 random states and tops on covered faces, a search twice as long from another seed found one lower by over 0.1 eV for 29 (18%), by 1.12 eV at most, and only a higher one for 25. It found one for 1 of the 2 that had none.", "In 14 random cases with no spin in the narrower cells, VASP's r²SCAN+rVV10 gave the saddles' heights over their two ends within 0.008 eV of this program's on average (1.0% of their mean size), and 0.04 eV at worst."], "search": "The learned potential PET-MAD relaxed 60 starts, and then 32 changes to the lowest. Some were set aside, as a spectator broke up (2 starts); a spectator rose out of contact with the slab (1 start). Another learned potential relaxed the lowest again. DFT relaxed 4 of the proposed structures.", "reaction": "Cl(g) → Cl*", "its_energy_eV": {"covered": {"rev-vdW-DF2": -3.27, "r²SCAN+rVV10": -3.32, "optB88-vdW": -3.26, "RPBE": -2.62, "range": "0.70 eV, 22% of their mean size (0.06 eV without RPBE)", "signs": "agree"}, "clean": {"rev-vdW-DF2": -3.34, "r²SCAN+rVV10": -3.35, "optB88-vdW": -3.31, "RPBE": -2.87}}, "rise_from_the_clean_face_eV": {"rev-vdW-DF2": 0.08, "r²SCAN+rVV10": 0.03, "optB88-vdW": 0.05, "RPBE": 0.26, "range": "0.23 eV, 219% of their mean size (0.05 eV without RPBE)", "signs": "too near zero to tell"}, "in_rev-vdW-DF2": {"bonded": "Cl to 1 Mo and 1 Si", "bonded_on_the_clean_face": "Cl to 1 Mo and 1 Si", "bonds_to_the_slab_Å": {"Cl1–Si(s)": [2.24], "Cl1–Mo(s)": [2.63]}, "bader_charge_e": -0.63, "work_function_eV": {"the_layer_alone": 5.36, "with_it": 5.38}, "wavenumbers_cm-1": "119 140 249", "to_the_nearest_spectators_Å": ["Cl1–F(l) 3.06", "Cl1–F(l) 3.15", "Cl1–F(l) 3.17"], "structure_Å": "Cl1 0.00 0.00 1.71; Mo(s) -1.26 0.00 -0.60; Si(s) 1.11 -0.96 0.03; F(l) -1.21 -2.52 2.96; F(l) 1.88 -2.21 2.95; F(l) -2.98 -0.23 2.79"}, "run_times": ["a search for a fragment's layers with the learned potential PET-MAD (120 atoms): 2,661 s on 16 vCPUs (AMD EPYC).", "anneals by molecular dynamics, and relaxations with a learned potential, and not DFT (92 atoms): 115 s on one shared H100.", "relaxations with a learned potential, and not DFT, 2 runs (92 to 93 atoms): 1 to 2 s each on one shared H100.", "rev-vdW-DF2 relaxation of a slab in our DFT code, 8 runs (92 to 93 atoms): 95 to 225 s each on 16 vCPUs (AMD EPYC, Intel Xeon).", "rev-vdW-DF2 single point on a slab in our DFT code, with a search for lower electronic states, 3 runs (92 to 93 atoms): 21 to 481 s each on 16 vCPUs (AMD EPYC, Intel Xeon).", "a search for a fragment's poses with the learned potential PET-MAD (73 atoms): 57 s on 16 vCPUs (AMD EPYC).", "a search for a fragment's poses among spectators with the learned potential PET-MAD (93 atoms): 292 s on 16 vCPUs (Intel Xeon).", "r²SCAN+rVV10 single point on a slab in our DFT code, with a search for lower electronic states, 2 runs (92 to 93 atoms): 239 to 370 s each on 16 vCPUs (AMD EPYC, Intel Xeon).", "optB88-vdW single point on a slab in our DFT code, with a search for lower electronic states, 2 runs (92 to 93 atoms): 75 to 93 s each on 16 vCPUs (AMD EPYC, Intel Xeon).", "RPBE single point on a slab in our DFT code, with a search for lower electronic states, 2 runs (92 to 93 atoms): 72 to 142 s each on 16 vCPUs (AMD EPYC, Intel Xeon).", "rev-vdW-DF2 force constants of an adsorbate by finite differences in our DFT code (93 atoms): 271 s on 16 vCPUs (Intel Xeon)."]}